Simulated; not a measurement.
{"formula": "Ni3Ga7", "space_group": "Im-3m", "property": "Seebeck coefficient against doping and temperature", "of": {"carriers": "electrons"}, "method": {"name": "Boltzmann equation at a constant relaxation time, on HSE06's bands with spin–orbit coupling, as our own script fitted them to its levels and r²SCAN's", "program": "The DFT code and BoltzTraP2 26.3.1", "known_error": "In our tests on five undoped semimetals at 300 K, it had the wrong sign in two, and missed the measured coefficients by 8 to 79 μV/K, while it gave another, Fe₂VAl, a false gap of about 1 eV. In later tests with the DFT code on ScAs and WSi₂, whose bands overlap by over 1 eV, it had the right signs, and missed their small coefficients by up to 7 μV/K. Our only test on a doped crystal whose bands overlap by over 0.1 eV in r²SCAN was Cu₃SbSe₄, which is really a semiconductor, and there it missed measured coefficients by up to 370 μV/K."}, "notes": ["Each mass is that of one parabolic band with as many electrons and the same conductivity or Seebeck coefficient. Those are of the electrons alone, and count the undoped crystal's own among them.", "While one sign of carrier conducts, the coefficient depends on how the relaxation time changes with energy, and not on its length. The second set of values has scattering in proportion to the density of states, which in doped crystals missed measurements by more, nearly always falling short, and sometimes had the wrong sign. Among undoped semimetals it had the measured sign in CoSi, NbP, NbAs, TaAs and ScAs, but on r²SCAN's bands not in Fe₂VAl.", "Doping only moves the Fermi level in the static crystal's bands, which is crude at 10²¹ per cm³. Phonon drag and polarons are left out, and whether the crystal can be so doped or so heated isn't calculated.", "The remaining notes are on the crystal's structure and ground state.", "A real form can lie above another if it is made at high pressure or temperature. DFT can also misrank two forms, as r²SCAN puts rutile above anatase, and hcp Co above bcc."], "caution": "Some of these results are doubtful; see the notes after them.", "structure": {"cell": {"a": 8.364}, "sites": [["Ni", "12e", 0.3505, 0, 0], ["Ga", "12d", 0.25, 0, 0.5], ["Ga", "16f", 0.1609, 0.1609, 0.1609]], "relaxed_in": "r²SCAN", "starting_structure": "a calculated one from the Materials Project"}, "values": {"net_doping_per_cm3": [1e+18, 1e+19, 1e+20, 1e+21], "seebeck_coefficient_microvolt_per_K": {"300 K": [-3, -3, -3, 0], "600 K": [-2, -2, -2, -1], "900 K": [-4, -4, -3, -1]}, "seebeck_coefficient_with_scattering_by_density_of_states_microvolt_per_K": {"300 K": [-13, -13, -12, -10], "600 K": [-22, -22, -22, -17], "900 K": [-31, -31, -30, -22]}, "conductivity_over_relaxation_time_1e18_per_ohm_m_s": {"300 K": [610, 610, 610, 610], "600 K": [610, 610, 610, 610], "900 K": [600, 600, 600, 610]}, "undoped_seebeck_coefficient_microvolt_per_K": {"300 K": -3, "600 K": -2, "900 K": -4}, "undoped_seebeck_coefficient_with_scattering_by_density_of_states_microvolt_per_K": {"300 K": -13, "600 K": -22, "900 K": -31}, "undoped_conductivity_over_relaxation_time_1e18_per_ohm_m_s": {"300 K": 610, "600 K": 610, "900 K": 600}, "undoped_carriers_of_each_sign_per_cm3": {"300 K": 3e+21, "600 K": 3e+21, "900 K": 3.1e+21}, "fermi_level_above_the_conduction_band_bottom_eV": {"300 K": [0.67, 0.67, 0.68, 0.76], "600 K": [0.67, 0.67, 0.68, 0.76], "900 K": [0.68, 0.68, 0.69, 0.77]}, "conductivity_mass_in_electron_masses": {"300 K": [0.23, 0.23, 0.23, 0.25], "600 K": [0.24, 0.24, 0.24, 0.25], "900 K": [0.24, 0.24, 0.24, 0.25]}, "seebeck_mass_in_electron_masses": {"300 K": [0.93, 0.93, 0.88, 0.5], "600 K": [0.65, 0.65, 0.64, 0.51], "900 K": [0.63, 0.63, 0.62, 0.49]}, "highest_power_factor_over_relaxation_time_1e10_W_per_m_K2_s": {"300 K": 0.59, "600 K": 0.32, "900 K": 0.77}, "doping_at_that_power_factor_per_cm3": {"300 K": 2e+19, "600 K": 1e+17, "900 K": 1e+17}, "seebeck_coefficient_at_that_power_factor_microvolt_per_K": {"300 K": -3, "600 K": -2, "900 K": -4}, "overlap_of_these_bands_eV": 2.48}, "ground_state": {"method": "r²SCAN", "program": "dft", "energy_above_hull_meV_per_atom": 30, "magnetic_order": "none"}, "notes_on_the_results": {"notes": ["The bands are r²SCAN's, corrected by a fit to HSE06's own levels at 46 k-points. Near the edges the fit misses a point that is left out of it by about 11 meV, on average.", "The bands have an overlap of 2.48 eV, against an overlap of 2.15 eV in r²SCAN with spin–orbit coupling. A narrow gap or an overlap can change much with the method, and these results with it.", "Within 0.3 eV of their bottom, the conduction bands have minima at a point near k = (0.67, 0.33, 0.33) (8 valleys) and at a point near k = (0.82, 0.18, 0.17) (8 valleys, 0.10 eV higher). Here k is in the reciprocal axes of the conventional cell. Near the conduction band's bottom the fit misses one of HSE06's own levels by 27 meV, so a valley there may be only the fit's, and the electrons' masses and coefficients may be well off. Valleys with a barrier of under 15 meV between them count as one.", "BoltzTraP2 interpolated the bands from 516 k-points that symmetry leaves distinct, and misses further points in and around the overlap by about 10 meV.", "If the real crystal has a gap, even HSE06 may leave it too narrow or closed, since the structure was relaxed without one, which can move the bonds that set it.", "The undoped crystal's own electrons and holes change the coefficient by 10 μV/K or more up to 10²¹ per cm³ at 300 K, up to 10²¹ at 600 K and up to 10²¹ at 900 K, and the second set's often at heavier doping and lower temperature too. Those values hang on the overlap, and on giving electrons and holes the same relaxation time.", "The undoped values hang on the overlap, and the coefficient above all on the assumption that electrons and holes have the same relaxation time.", "The highest power factor is sought among the dopings of 10¹⁷ to 10²¹ per cm³ that give the coefficient the carriers' own sign, and leave the Fermi level within 0.5 eV of the overlap. At 600 and 900 K it is still rising at one of those limits. At 300, 600 and 900 K its coefficient is under 100 μV/K in size, so the carriers' own conduction of heat would leave a poor thermoelectric.", "The remaining notes are on the crystal's structure and ground state.", "The crystal lies 30 meV per atom above another structure of this formula, one from our own calculations in space group R-3m."]}, "run_times": {"this_property": ["r²SCAN+SOC single point with band energies, 15 runs (20 atoms, 6×6×6 k-mesh): from 23 s (bands at 4 k-points) to 79 s (bands at 52 k-points) on 16 vCPUs (AMD EPYC), summing to 14 min.", "Gaussian-process model of a hybrid's correction to the bands, 4 runs: 2 s each on 4 vCPUs (AMD EPYC), summing to 8 s.", "HSE06+SOC single point with band energies, 7 runs (20 atoms, 3×3×3 k-mesh, bands at 6 k-points, light settings): 1.9 to 2.3 min each on 32 vCPUs (AMD EPYC), summing to 14 min.", "BoltzTraP2, band interpolation and Boltzmann transport (20 atoms, 32 bands, 516 irreducible k-points): 12 s on 4 vCPUs (AMD EPYC).", "BoltzTraP2, band interpolation and search for valleys (20 atoms, 32 bands, 516 irreducible k-points): 7 s on 4 vCPUs (AMD EPYC).", "Together these used 11 vCPU-hours."]}}